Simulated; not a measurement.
{"formula": "Ag3SnCl7", "space_group": "Cm", "property": "band gap", "method": {"name": "HSE06, without phonons or spin–orbit coupling, but for the values that name the coupling", "program": "our DFT code", "known_error": "In our tests on 80 compounds of Cu or Ag, HSE06 missed the measured gap by 0.35 eV on average, and was usually too narrow."}, "notes": ["The change that spin–orbit coupling makes to the gap is from HSE06 made self-consistent with it.", "Coordinates of k are in the reciprocal axes of the conventional cell."], "caution": "The crystal's structure or ground state is in some doubt; see the notes after the results.", "structure": {"cell": {"a": 8.486, "b": 10.08, "c": 6.357, "beta": 104.87}, "sites": [["Ag", "2a", 0, 0, 0], ["Ag", "4b", 0.0451, 0.2545, 0.4313], ["Sn", "2a", 0.5275, 0, 0.9174], ["Cl", "2a", 0.0268, 0, 0.4061], ["Cl", "2a", 0.3298, 0, 0.1349], ["Cl", "2a", 0.7337, 0, 0.7011], ["Cl", "4b", 0.1844, 0.3209, 0.1388], ["Cl", "4b", 0.3754, 0.1775, 0.6865]], "relaxed_in": "r²SCAN+rVV10", "starting_structure": "a calculated one from the Alexandria database"}, "values": {"band_gap_eV": 2.34, "gap_type": "indirect", "valence_top_at": "zone-boundary point k = (0, 0, 0.5)", "conduction_bottom_at": "Γ", "least_direct_gap_eV": 2.45, "least_direct_gap_at": "Γ", "band_gap_with_spin_orbit_eV": 2.32, "least_direct_gap_with_spin_orbit_eV": 2.43}, "ground_state": {"method": "r²SCAN+rVV10", "program": "our DFT code", "energy_above_hull_meV_per_atom": 57, "band_gap_eV": 1.44, "band_gap_with_spin_orbit_eV": 1.42, "magnetic_order": "none"}, "repeats": [{"of": "relaxation and ground state", "report": ["VASP relaxed Ag₃SnCl₇ again in r²SCAN+rVV10, from our DFT code's structure but with its own starting spins, with VASP's own PAW files and energies of the elements. Our DFT code's values are in brackets.", "It has space group Cm, with a = 8.487 Å (8.486 Å), b = 10.081 Å (10.080 Å), c = 6.352 Å (6.357 Å), β = 104.85° (104.87°), and no atom shifted by more than 0.007 Å within the cell.", "Formation energy: −0.866 eV per atom (−0.870).", "Volume: 23.88 Å³ per atom (23.89).", "Gap in HSE06: 2.34 eV (2.34).", "Gap in r²SCAN+rVV10: 1.44 eV (1.44).", "For the gap, VASP ran HSE06 on a coarse k-mesh. Its gap is corrected by the change in our DFT code's from that mesh to the ground state's, which is under 0.01 eV."], "run_times": {"this_calculation": ["The learned potential PET-OMat, finite-difference Hessian to precondition DFT's relaxation (11 atoms): 12 s on 4 vCPUs (AMD EPYC).", "Our DFT code, HSE06 single point with band energies (11 atoms, 12 k-points, bands at 2 k-points): 17 s on 16 vCPUs (Intel Xeon)."]}}], "notes_on_the_results": {"notes": ["The remaining notes are on the crystal's structure and ground state.", "The crystal's relaxation moved far from the starting structure.", "Started from a learned potential's guess instead, DFT relaxes the crystal into another form, with space group Cm and 24.95 Å³ per atom, which is 3 meV per atom lower."]}, "run_times": {"this_property": ["Our DFT code, HSE06 single point with band energies (11 atoms, 75 k-points, bands at 7 k-points): 92 s on 16 vCPUs (Intel Xeon).", "Our DFT code, HSE06 single point (11 atoms, 18 k-points): 13 s on 16 vCPUs (Intel Xeon).", "Our DFT code, HSE06+SOC single point (11 atoms, 18 k-points): 2.6 min on 16 vCPUs (Intel Xeon).", "Together these used 69 vCPU-minutes."]}}